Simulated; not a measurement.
{"formula": "Sc3Mg3Pt2Au", "space_group": "P-62m", "property": "orbital make-up of the electronic states", "method": {"name": "r²SCAN, with Löwdin's projections of the states", "program": "our DFT code", "known_error": "In our tests on 61 crystals, our DFT code and VASP agreed within 0.05 eV on a centre and 1 point on a share nine times in ten, but another choice of orbitals often changes a share by 10 to 60% of itself, and typically moves a centre by 0.1 eV, or by 0.3 for an early metal's d and 0.7 for a metal's p."}, "notes": ["Our DFT code projects the states on free atoms' orbitals, made orthogonal by Löwdin's method, and our own script averages over energy, so counts and shares are approximate.", "A shell's centre is the mean energy of the middle 80% of its filled states, over all its element's atoms, and its marks are the means around their 10% and 90% points. Its count includes its share of the bonds, so a formally empty shell has one too.", "Energies are from the Fermi level, and states are counted down to −12 eV, or −17 for Sc 3d. A shell may have gaps between its marks, so its centre is a mean and needn't be a level. Weight in a distant band can pull a mark far out, and the centre too.", "Densities of states are of both spins, and are converged to about 5%, except beside narrow peaks and in dips. Those at the Fermi level are averaged over about 0.1 eV, so beside a steep edge they take in its tail.", "The rest of the states lies in shells that aren't named, such as most elements' outer s, or in no orbital, as between the atoms. Most metals' empty p shells aren't projected on, so their neighbours' counts and shares take in part of that weight.", "The d shell of Sc is wide enough to take in part of the neighbours' states, so its weight in the filled states and at the Fermi level can be too high.", "These states are calculated without spin–orbit coupling, which would split Au 5d and Pt 5d."], "values": {"filled_shells": {"Sc 3d": {"electrons_per_atom": 1.9, "centre_eV": -2.06, "lower_mark_eV": -4.7, "upper_mark_eV": -0.1}, "Pt 5d": {"electrons_per_atom": 9.2, "centre_eV": -3.64, "lower_mark_eV": -4.2, "upper_mark_eV": -2.8}, "Au 5d": {"electrons_per_atom": 9.7, "centre_eV": -5.6, "lower_mark_eV": -6.1, "upper_mark_eV": -5.0}}, "states_at_the_fermi_level_per_eV_per_atom": 0.84, "mean_states_per_eV_per_atom_in_ranges_from_the_fermi_level": {"−1.5 to 0 eV": 0.43, "−0.3 to 0 eV": 0.73, "0 to 0.3 eV": 0.83, "0 to 1.5 eV": 0.81}, "shares_at_the_fermi_level_percent": {"Sc 3d": 58, "Pt 5d": 4, "Au 5d": 1, "the rest": 36}, "states_at_the_fermi_level_per_eV_per_atom_of_its_element": {"Sc 3d": 1.47, "Pt 5d": 0.17, "Au 5d": 0.062}}, "structure": {"cell": {"a": 7.169, "c": 3.891}, "sites": [["Sc", "3f", 0.4143, 0, 0], ["Mg", "3g", 0.7432, 0, 0.5], ["Pt", "2d", "1/3", "2/3", 0.5], ["Au", "1a", 0, 0, 0]], "relaxed_in": "r²SCAN", "starting_structure": "a calculated one from the Open Quantum Materials Database"}, "ground_state": {"method": "r²SCAN", "program": "our DFT code", "energy_above_hull_meV_per_atom": 28, "magnetic_order": "none"}, "notes_on_the_results": {"notes": ["Within 1.5 eV of the Fermi level the density of states, per eV and atom and averaged over about 0.1 eV, is highest (1.81) at +1.45 eV. Within 1.5 eV of the Fermi level it is lowest (0.26) at −1.15 eV."]}, "run_times": {"this_property": ["Our DFT code, r²SCAN single point with density of states (9 atoms, 324 k-points, 2,057-point k-mesh for the density of states): 23 s on 16 vCPUs (AMD EPYC)."]}}